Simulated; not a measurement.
{"formula": "SnNb2O6", "space_group": "C2/c", "property": "relaxed structure and ground state", "method": {"name": "r²SCAN", "program": "VASP 6.6.1", "in_general": "The crystal is relaxed with density functional theory in VASP, a plane-wave PAW code, using r²SCAN, a meta-GGA functional, with spin. DFT starts from a learned potential's guess (PET-MAD or PET-OMat) where that lies near the starting structure, and from the starting structure too where the guess goes far. A few collinear magnetic orders are tried wherever a moment survives, and the relaxation keeps the starting symmetry unless such an order lowers it. All this is at 0 K, for perfectly ordered crystals, without zero-point energy, spin–orbit coupling, a Hubbard U or long-range dispersion forces. VASP gives the energies, forces and stresses, and our own optimiser moves the atoms and the cell, with the stress corrected for the finite cutoff."}, "values": {"volume_Å3_per_atom": 13.04, "density_g_per_cm3": 5.67, "formation_energy_eV_per_atom": -2.597, "cohesive_energy_eV_per_atom": 6.25, "band_gap_eV": 1.95, "least_direct_gap_eV": 2.06, "magnetic_order": "none"}, "structure": {"cell": {"a": 17.175, "b": 4.894, "c": 5.587, "beta": 91.39}, "sites": [["Sn", "4e", 0, 0.228, 0.25], ["Nb", "8f", 0.1699, 0.2407, 0.6749], ["O", "8f", 0.0729, 0.0811, 0.5934], ["O", "8f", 0.1435, 0.4606, 0.9266], ["O", "8f", 0.2191, 0.0607, 0.3511]], "relaxed_in": "r²SCAN", "starting_structure": "a measured one from the Crystallography Open Database", "before_relaxation": {"space_group": "C2/c", "cell": {"a": 17.093, "b": 4.877, "c": 5.558, "beta": 90.85}, "sites": [["Sn", "4e", 0, 0.2405, 0.25], ["Nb", "8f", 0.1699, 0.2419, 0.6723], ["O", "8f", 0.0731, 0.0799, 0.5987], ["O", "8f", 0.1426, 0.4581, 0.9308], ["O", "8f", 0.2192, 0.0632, 0.3527]]}}, "measured": ["Measured at an unlisted temperature: a = 17.093 Å, b = 4.877 Å, c = 5.558 Å and β = 90.85° (Ercit and Černý, The Canadian Mineralogist 26, 899, 1988; COD 9004194). The relaxed volume is 1.3% larger. In the measured cell, the relaxed fractional coordinates put every atom within 0.07 Å of its measured place."], "notes_on_the_results": {"notes": ["Relaxed SnNb₂O₆: space group C2/c, 18 atoms in the primitive cell, 13.04 Å³ per atom, 5.67 g/cm³", "Neighbours: Sn has 4 O (2 at 2.16 and 2 at 2.38 Å) [SnO₄, all to one side, with angles of 76, 79, 91 and 145°]. Nb has 6 O at 1.84 to 2.20 Å [NbO₆ octahedron, uneven bonds, angles 76 to 101°]. O1 has 1 Nb at 1.89 Å and 2 Sn at 2.16 and 2.38 Å. O2 has 2 Nb at 1.84 and 2.06 Å (151° apart). O3 has 3 Nb (1 at 1.95, 1 at 2.15 and 1 at 2.20 Å). The shortest Nb–Nb distance is 3.41 Å, Sn–Sn 3.58 Å and Sn–Nb 3.72 Å.", "Formation energy: −2.597 eV per atom, from grey Sn (space group Fd-3m), bcc Nb (space group Im-3m) and O₂ molecules.", "Magnetism: no moments survive from a start with parallel spins.", "Band gap (r²SCAN): 1.95 eV, indirect, from the zone-boundary point k = (1, 0, 0) to a point near k = (0.98, 0.27, −0.14). The least direct gap is 2.06 eV, at a point near k = (0.99, 0.21, 0.05). Here k is in the reciprocal axes of the conventional cell."]}, "run_times": {"this_calculation": ["VASP, r²SCAN single point (18 atoms, 25 k-points, spin-polarised, light settings): 6.6 min on 4 vCPUs (Intel Xeon).", "VASP, r²SCAN single point (18 atoms, 100 k-points): 3.4 min on 16 vCPUs (Intel Xeon).", "The learned potential PET-OMat, finite-difference Hessian to precondition DFT's relaxation (18 atoms): 9 s on 4 vCPUs (Intel Xeon).", "VASP, r²SCAN relaxation (18 atoms, 25 k-points, 4 steps): 4.5 min on 16 vCPUs (Intel Xeon).", "VASP, r²SCAN single point with band energies (18 atoms, 36 k-points, bands at 132 k-points): 8.4 min on 16 vCPUs (Intel Xeon).", "Together these used 4.8 vCPU-hours."]}}